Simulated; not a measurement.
{"formula": "Fe7Al", "space_group": "I4/mmm", "property": "magnetic moments under pressure", "method": {"name": "r²SCAN, from cells of slightly less and more volume with the shape and atoms relaxed, at 0 K", "program": "dft", "known_error": "In our tests of r²SCAN on three strongly magnetic metals, the net moment's fall with pressure was within 12% of the measured one in two of them, but three times too small in YFe₂, and in 29 crystals whose d ln m/d ln V was 1 or more, another meta-GGA found no magnetic order in half, and typically differed by a factor of two in the rest."}, "notes": ["The remaining notes are on the crystal's structure and ground state.", "r²SCAN puts the magnetic metals Cr, Fe and Co too low in energy beside many of their compounds, so one that has been made can seem unstable, most of all where that element is among its competing phases.", "r²SCAN can give a metal moments that are too large, or that the real one lacks, and can choose the wrong order."], "values": {"log_moment_slope_with_log_volume": 0.6, "hydrostatic_bulk_modulus_GPa": 172}, "structure": {"cell": {"a": 4.067, "c": 11.473}, "sites": [["Fe", "2a", 0, 0, 0], ["Fe", "4e", 0, 0, 0.2523], ["Fe", "8g", 0, 0.5, 0.1286], ["Al", "2b", 0, 0, 0.5]], "relaxed_in": "r²SCAN", "starting_structure": "a calculated one from the Alexandria database"}, "ground_state": {"method": "r²SCAN", "program": "dft", "energy_above_hull_meV_per_atom": 5, "magnetic_order": "ferromagnetic"}, "notes_on_the_results": {"notes": ["With 2% less and more volume (steps of 0.02 in ln V), and the shape and atoms relaxed, in the same magnetic order, the pressure changes by +3.63 and −3.23 GPa, which is a bulk modulus of 172 GPa. Each 1% of volume changes a by 0.32% and c by 0.37%.", "The integral of the spin density's size, which is 2.50 μB per atom, changes by −1.16% when squeezed and by +1.25% when stretched, so d ln m/d ln V is 0.60. The net moment changes by −0.152 and +0.177 μB per formula unit."]}, "run_times": {"this_property": ["r²SCAN relaxation in a fixed cell, 7 runs (8 atoms, 864 k-points, spin-polarised): from 10 s (1 step) to 16 s (3 steps) on 16 vCPUs (AMD EPYC), summing to 87 s."]}}